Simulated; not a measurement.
{"formula": "Sc3PdPt2", "space_group": "P4/mmm", "property": "plasma frequency and Fermi velocity", "method": {"name": "r²SCAN", "program": "The DFT code and BoltzTraP2 26.3.1", "known_error": "In our tests on 28 metals, its plasma frequencies missed the measured ones by 13% in the median and were mostly too high, most of all in the magnets Fe and FeSn, at 1.7 and 2.6 times the measured."}, "notes": ["BoltzTraP2 interpolated the bands from 1155 irreducible k-points. The sums over the Fermi surface are at 300 K, without spin–orbit coupling. The plasma frequency is Drude's, unscreened. All electrons are taken to have one mean free path λ, which isn't calculated. Correlations that make electrons heavier are left out."], "caution": "The crystal's structure or ground state is in some doubt; see the notes after the results.", "values": {"plasma_frequency_eV": 6.66, "rms_fermi_velocity_1e5_m_per_s": 7.32, "resistivity_times_mean_free_path_1e-16_ohm_m2": 8.32, "lowest_plasma_frequency_eV": 6.66, "highest_plasma_frequency_eV": 6.68, "resistivity_times_mean_free_path_along_best_axis_1e-16_ohm_m2": 8.28, "resistivity_times_mean_free_path_along_worst_axis_1e-16_ohm_m2": 8.42}, "structure": {"cell": {"a": 3.29, "c": 9.85}, "sites": [["Sc", "1a", 0, 0, 0], ["Sc", "2g", 0, 0, 0.3308], ["Pd", "1d", 0.5, 0.5, 0.5], ["Pt", "2h", 0.5, 0.5, 0.1666]], "relaxed_in": "r²SCAN", "starting_structure": "a calculated one from the Alexandria database"}, "ground_state": {"method": "r²SCAN", "program": "dft", "energy_above_hull_meV_per_atom": 18, "magnetic_order": "none"}, "notes_on_the_results": {"notes": ["The plasma frequency is 6.66 eV in the ab plane and 6.68 along c, with a root mean square of 6.66. On their own k-mesh, these sums have 0.56 states per eV and atom at the Fermi level.", "The resistivity times λ is 8.28 × 10⁻¹⁶ Ω m² in the ab plane and 8.42 along c, with a harmonic mean of 8.32.", "The remaining notes are on the crystal's structure and ground state.", "Another structure of this formula, one from Alexandria in space group P-3m1, lies 16 meV per atom below the crystal."]}, "run_times": {"this_property": ["r²SCAN single point with band energies, 5 runs (6 atoms, 392 k-points): from 11 s (bands at 84 k-points) to 24 s (bands at 320 k-points) on 4 vCPUs (AMD EPYC), summing to 93 s.", "r²SCAN single point with band energies, 2 runs (6 atoms, 392 k-points): 8 s (bands at 462 k-points) and 16 s (bands at 1,155 k-points) on 16 vCPUs (AMD EPYC).", "BoltzTraP2, band interpolation and Boltzmann transport, 4 runs (6 atoms, 6 bands): from 19 s (84 irreducible k-points) to 26 s (192 irreducible k-points) on 4 vCPUs (AMD EPYC), summing to 91 s.", "Together these used 19 vCPU-minutes."]}}